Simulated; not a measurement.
{"material": "amorphous Hf₅₅Y₃₉Al₆ oxide", "family": "amorphous high-κ oxides", "design": {"base": "Hf", "second": "Al", "second_percent": 6, "third": "Y", "third_percent": 39, "fourth": null, "fourth_percent": 0, "nitrogen": 0}, "nominal_atomic_percent": {"Al": 2.16, "Hf": 19.82, "O": 63.96, "Y": 14.05}, "method": "The learned potential PET-MAD-S 1.6 cooled 6 melts of about 99 atoms (starting temperature 4400 to 4500 K) at 97 to 99 K/ps, with its pressure corrected to DFT's, to 45% of their starting temperature, and then to 300 K in a few ps. r²SCAN+rVV10 then relaxed each glass's atoms and volume at 0 K. Springs kept the hot anions from pairing. So fast a quench leaves more disorder than a real glass has, and the composition may really crystallise or unmix. VASP then calculated the cells in r²SCAN+rVV10 at one k-point, without spin. A cell counts as relaxed if no force is over 0.15 eV/Å. A learned potential proposes how the ions follow a strain or a field, and directions in which it slides are pinned. That can leave one cell's modulus a fifth too high. The moduli are Voigt's averages, an upper bound. Neighbours are counted within 1.32 times the cation's usual distance to its three nearest anions, and their means are over the cations. The mean bond length averages each kind of bond's median. The formation energy is from the elements' crystals and molecules, whose runs had their own cutoff and k-meshes, with no correction. The electrons' responses are plain r²SCAN's. The spectrum is of independent electrons on a finer mesh, with the empty bands raised by HSE06's shift. Tauc's line is fitted where α is 30,000 to 200,000 per cm, and no gap is given where it ends well below the cells' lowest transitions. The index is at 633 nm, from ε∞ in a finite field, with that spectrum's dispersion.", "check_against_measurements": {"summary": "Against measurements on dense films and bulk glasses of oxides and oxynitrides, this method's mean error, and its root-mean-square error in a change, were: density 1% low and 5% (45 cases); Young's modulus 18% low and 21% (29 cases); index 1% high and 3% (34 cases); dielectric constant κ 3% low and 37% (76 cases); Tauc gap 13% low and 23% (31 cases, and 1 with no value). Over amorphous materials of all sorts, they were 1% high and 2% for 50 bond lengths, and 1% high and 13% for 53 coordination numbers. No formation energy or thermal conductivity was compared.", "properties": {"density": {"bar": "met", "least_change_taken_as_resolved": "12%"}, "Young's modulus": {"bar": "missed, with an error in a change of 21% (23% among films), against a bar of 11% and 64% for predicting no change", "least_change_taken_as_resolved": "26%"}, "refractive index": {"bar": "missed, with an error in a change of 4.1% among films, against a bar of 3.5% and 19% for predicting no change", "least_change_taken_as_resolved": "7%"}, "dielectric constant κ": {"bar": "missed, with an error in a change of 37% (45% among films), against a bar of 15% and 90% for predicting no change", "least_change_taken_as_resolved": "57%"}, "Tauc gap": {"bar": "missed, with an error in a change of 23%, against a bar of 9% and 39% for predicting no change", "least_change_taken_as_resolved": "26%"}, "mean bond length": {"bar": "missed, with an error in a change of 2.7% among films, against a bar of 2% and 22% for predicting no change", "least_change_taken_as_resolved": "4%"}, "mean coordination number": {"bar": "missed, with an error in a change of 13% (15% among films), against a bar of 10% and 69% for predicting no change", "least_change_taken_as_resolved": "17%"}}}, "density_g_per_cm3": {"mean": 7.522, "standard_error": 0.024, "cells": 6}, "youngs_modulus_gpa": {"mean": 135.478, "standard_error": 4.273, "cells": 6}, "refractive_index": {"mean": 2.026, "standard_error": 0.004, "cells": 4}, "static_dielectric_constant": {"mean": 18.016, "standard_error": 0.85, "cells": 4}, "tauc_gap_ev": {"mean": 5.441, "standard_error": 0.025, "cells": 4}, "mean_coordination": {"mean": 6.336, "standard_error": 0.037, "cells": 6}, "mean_bond_length_angstrom": {"mean": 2.177, "standard_error": 0.004, "cells": 6}, "formation_energy_ev_per_atom": {"mean": -3.762, "standard_error": 0.005, "cells": 6}, "reuss_lower_bound_on_youngs_modulus_gpa": 125.84, "neighbours": {"Al": {"O": {"number": 4.462, "median_distance_angstrom": 1.803}}, "Hf": {"O": {"number": 6.237, "median_distance_angstrom": 2.098}}, "O": {"Al": {"number": 0.153, "median_distance_angstrom": 1.803}, "Hf": {"number": 1.937, "median_distance_angstrom": 2.098}, "Y": {"number": 1.479, "median_distance_angstrom": 2.318}}, "Y": {"O": {"number": 6.771, "median_distance_angstrom": 2.318}}}, "spectrum": {"note": "Near and below the gap it includes the defect states that so fast a quench leaves.", "photon_energy_ev": [4.4, 4.9, 5.4, 5.9, 6.4, 6.9, 7.4, 7.9, 8.4], "epsilon_2": [0.0, 0.0, 0.027, 0.251, 0.898, 2.072, 3.451, 4.484, 5.097]}, "notes_on_the_results": {"remarks": ["HSE06's highest filled and lowest empty levels at Γ, which may be a defect's, lie 5.42, 5.43, 5.35, 5.01 eV apart in the cells. It puts the six levels on each side of the gap 1.09 eV further apart, on average, than r²SCAN does.", "Tauc's line is fitted to the cells' mean r²SCAN spectrum of independent electrons, raised by that much, where α is 30,000 to 200,000 cm⁻¹. α first reaches 10,000 cm⁻¹ at 5.65 eV and 100,000 cm⁻¹ at 6.35 eV.", "The cells' own indices are 2.025, 2.037, 2.022, 2.019, and those cells' mean density is 7.517 g/cm³."]}, "run_times": ["melt and quench on the learned potential PET-MAD-S 1.6 (with VASP's single points, to correct its pressure), 6 runs (97 to 100 atoms): 6,175 to 10,870 s each on 4 vCPUs (AMD EPYC).", "r²SCAN+rVV10 relaxation in VASP, 6 runs (97 to 100 atoms): 474 to 1,760 s each on 16 vCPUs (AMD EPYC).", "r²SCAN response to a field in VASP, 4 runs (97 to 100 atoms): 872 to 2,201 s each on 16 vCPUs (AMD EPYC, Intel Xeon).", "r²SCAN+rVV10 force constants in VASP, 4 runs (97 to 100 atoms): 725 to 944 s each on 16 vCPUs (AMD EPYC, Intel Xeon).", "r²SCAN+rVV10 elastic constants in VASP, 6 runs (97 to 100 atoms): 699 to 2,012 s each on 16 vCPUs (AMD EPYC, Intel Xeon).", "HSE06 levels in VASP, 4 runs (97 to 100 atoms): 222 to 334 s each on 16 vCPUs (AMD EPYC, Intel Xeon).", "r²SCAN optical spectrum in VASP, 4 runs (97 to 100 atoms): 671 to 1,182 s each on 16 vCPUs (AMD EPYC, Intel Xeon)."]}